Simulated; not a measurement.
{"formula": "Al2CS", "space_group": "I-42d", "property": "Seebeck coefficient against doping and temperature", "of": {"carriers": "electrons"}, "method": {"name": "Boltzmann equation at a constant relaxation time, on HSE06's bands with spin–orbit coupling, as our own script fitted them to its levels and r²SCAN's", "program": "The DFT code and BoltzTraP2 26.3.1"}, "notes": ["BoltzTraP2 interpolated the bands from 303 k-points that symmetry leaves distinct, and misses further points near the edges by about 1 meV.", "Each mass is that of one parabolic band with as many electrons and the same conductivity or Seebeck coefficient.", "The values without an axis are for grains of all orientations side by side.", "While one sign of carrier conducts, the coefficient depends on how the relaxation time changes with energy, and not on its length. The second set of values has scattering in proportion to the density of states, which in doped crystals missed measurements by more, nearly always falling short, and sometimes had the wrong sign.", "Doping only moves the Fermi level in the static crystal's bands, which is crude at 10²¹ per cm³. Phonon drag and polarons are left out, and whether the crystal can be so doped or so heated isn't calculated.", "The remaining notes are on the crystal's structure and ground state.", "The gap in r²SCAN is typically 20 to 30% too narrow, by our tests."], "caution": "Some of these results are doubtful; see the notes after them.", "structure": {"cell": {"a": 5.015, "c": 9.68}, "sites": [["Al", "8d", 0.1762, 0.25, 0.125], ["C", "4a", 0, 0, 0], ["S", "4b", 0, 0, 0.5]], "relaxed_in": "r²SCAN", "starting_structure": "a calculated one from the Open Quantum Materials Database"}, "values": {"net_doping_per_cm3": [1e+18, 1e+19, 1e+20, 1e+21], "seebeck_coefficient_microvolt_per_K": {"300 K": [-353, -168, -52, null], "600 K": [-448, -256, -112, null], "900 K": [-519, -325, -164, null]}, "seebeck_coefficient_with_scattering_by_density_of_states_microvolt_per_K": {"300 K": [-304, -128, -16, null], "600 K": [-391, -200, -44, null], "900 K": [-442, -247, -78, null]}, "seebeck_coefficient_by_axis_microvolt_per_K": {"a": {"300 K": [-352, -167, -51, null], "600 K": [-446, -254, -108, null], "900 K": [-514, -320, -158, null]}, "c": {"300 K": [-354, -170, -58, null], "600 K": [-455, -263, -126, null], "900 K": [-534, -340, -181, null]}}, "conductivity_over_relaxation_time_1e18_per_ohm_m_s": {"300 K": [0.087, 0.86, 8.0, null], "600 K": [0.084, 0.83, 7.9, null], "900 K": [0.081, 0.81, 7.7, null]}, "conductivity_over_relaxation_time_by_axis_1e18_per_ohm_m_s": {"a": {"300 K": [0.1, 1.0, 9.3, null], "600 K": [0.099, 0.98, 9.1, null], "900 K": [0.094, 0.94, 8.8, null]}, "c": {"300 K": [0.053, 0.53, 5.2, null], "600 K": [0.053, 0.53, 5.4, null], "900 K": [0.054, 0.54, 5.6, null]}}, "fermi_level_above_the_conduction_band_bottom_eV": {"300 K": [-0.04, 0.04, 0.22, null], "600 K": [-0.14, -0.01, 0.2, null], "900 K": [-0.26, -0.07, 0.17, null]}, "conductivity_mass_in_electron_masses": {"300 K": [0.33, 0.33, 0.35, null], "600 K": [0.34, 0.34, 0.36, null], "900 K": [0.35, 0.35, 0.36, null]}, "seebeck_mass_in_electron_masses": {"300 K": [0.33, 0.33, 0.38, null], "600 K": [0.35, 0.36, 0.44, null], "900 K": [0.41, 0.41, 0.5, null]}, "highest_power_factor_over_relaxation_time_1e10_W_per_m_K2_s": {"300 K": 4.5, "600 K": 16, "900 K": 31}, "doping_at_that_power_factor_per_cm3": {"300 K": 3e+20, "600 K": 4e+20, "900 K": 5e+20}, "seebeck_coefficient_at_that_power_factor_microvolt_per_K": {"300 K": -42, "600 K": -72, "900 K": -94}, "with_a_coefficient_of_at_least_100_microvolt_per_K": {"highest_power_factor_over_relaxation_time_1e10_W_per_m_K2_s": {"300 K": 2.5, "600 K": 12, "900 K": 30}, "doping_at_that_power_factor_per_cm3": {"300 K": 2e+19, "600 K": 1e+20, "900 K": 4e+20}, "seebeck_coefficient_at_that_power_factor_microvolt_per_K": {"300 K": -133, "600 K": -101, "900 K": -101}}, "gap_of_these_bands_eV": 2.51}, "ground_state": {"method": "r²SCAN", "program": "dft", "energy_above_hull_meV_per_atom": 0, "magnetic_order": "none"}, "notes_on_the_results": {"notes": ["The bands are r²SCAN's, corrected by a fit to HSE06's own levels at 60 k-points. Near the edges the fit misses a point that is left out of it by about 1 meV, on average.", "The bands have a gap of 2.51 eV, against a gap of 2.06 eV in r²SCAN with spin–orbit coupling.", "Within 0.3 eV of their bottom, the conduction bands have minima at Γ (one valley) and at the zone-boundary point k = (0, 0, 1) (one valley, shared by 2 bands, 0.27 eV higher). Here k is in the reciprocal axes of the conventional cell. Valleys with a barrier of under 15 meV between them count as one.", "A null Seebeck coefficient at one doping is where the Fermi level would lie over 0.5 eV beyond the gap, which wasn't calculated.", "The highest power factor is sought among the dopings of 10¹⁷ to 10²¹ per cm³ that give the coefficient the carriers' own sign, and leave the Fermi level within 0.5 eV of the gap. At 300, 600 and 900 K its coefficient is under 100 μV/K in size, so the carriers' own conduction of heat would leave a poor thermoelectric."], "on_the_method": {"known_error": "In our only tests with gaps over 1 eV in r²SCAN, on three oxides and TiCoSb, whose gaps reach 2.2 eV, it fell short of all 14 measured coefficients, typically by a third."}}, "run_times": {"this_property": ["r²SCAN+SOC single point with band energies, 3 runs (8 atoms, 75 k-points): from 8 s (bands at 48 k-points) to 15 s (bands at 159 k-points) on 16 vCPUs (AMD EPYC), summing to 37 s.", "r²SCAN+SOC single point with band energies (8 atoms, 75 k-points, bands at 12 k-points): 12 s on 4 vCPUs (AMD EPYC).", "Gaussian-process model of a hybrid's correction to the bands, 3 runs: 2 s each on 4 vCPUs (Intel Xeon), summing to 6 s.", "HSE06+SOC single point with band energies, 2 runs (8 atoms, 75 k-points, light settings): 61 s (bands at 20 k-points) and 86 s (bands at 28 k-points) on 16 vCPUs (AMD EPYC).", "BoltzTraP2, band interpolation and Boltzmann transport (8 atoms, 12 bands, 303 irreducible k-points): 9 s on 4 vCPUs (Intel Xeon).", "BoltzTraP2, band interpolation and search for valleys (8 atoms, 12 bands, 303 irreducible k-points): 4 s on 4 vCPUs (Intel Xeon).", "Together these used 51 vCPU-minutes."]}}